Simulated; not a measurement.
{"formula": "Li3Mg2OsO6", "space_group": "C2/m", "property": "band gap", "method": {"name": "HSE06, without phonons or spin–orbit coupling", "program": "dft", "known_error": "In our one test on a magnet of a 4d or 5d metal HSE06's gap was about 2 eV wider than the measured one, and in 44 magnetic insulators of 3d metals it missed by 0.7 eV on average."}, "notes": ["Whether the gap is direct is judged in the zone of the magnetic cell, which is twice as large as the crystal's primitive cell and folds its bands.", "Excitations within a partly filled d shell can absorb light far below this gap.", "Spin–orbit coupling, which is left out, may change this gap.", "The remaining notes are on the crystal's structure and ground state.", "The magnetic orders were compared without spin–orbit coupling, which is strong on Os, and can change which is lowest.", "r²SCAN can choose the wrong magnetic order, or give one to a crystal that really has none."], "caution": "The crystal's structure or ground state is in some doubt; see the notes after the results.", "values": {"band_gap_eV": 2.77, "gap_type": "indirect", "least_direct_gap_eV": 2.87, "band_gap_with_spin_orbit_eV": null}, "structure": {"cell": {"a": 5.15, "b": 8.916, "c": 5.115, "beta": 109.71}, "sites": [["Li", "2a", 0, 0, 0], ["Li", "4g", 0, 0.336, 0], ["Mg", "4h", 0, 0.1667, 0.5], ["Os", "2d", 0, 0.5, 0.5], ["O", "4i", 0.2574, 0, 0.7283], ["O", "8j", 0.236, 0.3406, 0.7307]], "relaxed_in": "r²SCAN", "starting_structure": "a calculated one from the Open Quantum Materials Database"}, "ground_state": {"method": "r²SCAN", "program": "dft", "energy_above_hull_meV_per_atom": 3, "band_gap_eV": 1.49, "band_gap_with_spin_orbit_eV": 1.31, "magnetic_order": "antiferromagnetic"}, "notes_on_the_results": {"notes": ["HSE06 with spin–orbit coupling isn't set up here for magnets. The change that the coupling makes in r²SCAN would leave a gap of 2.59 eV, but what it does to this partly filled shell there needn't hold in HSE06.", "The remaining notes are on the crystal's structure and ground state.", "A non-collinear magnetic order, of which none was calculated, is likely to be lower."]}, "run_times": {"this_property": ["HSE06 single point (24 atoms, 32 k-points, spin-polarised): 22 s on 16 vCPUs (AMD EPYC)."]}}